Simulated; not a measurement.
{"formula": "Ca3Mg2Cu", "space_group": "Cmcm", "property": "Bader charges", "method": {"name": "r²SCAN, with Bader's analysis of the density", "program": "our DFT code", "known_error": "In our tests on over 100 crystals, our DFT code's and VASP's mean charges of an element differed by 0.01 e in the median, and by about 0.3 e at most, in perchlorates, where our DFT code's match a calculation with all the electrons."}, "notes": ["Sites are numbered by element in the order of the structure's list, and are given only where an element's atoms differ by 0.05 e or more.", "A Bader charge is not an oxidation state: in a salt it's usually smaller, and in an alloy it also counts how the atoms share the space.", "Our own script averages the atoms' charges, and gives any maximum of the density on a bond between two like atoms of a non-metal or metalloid to those atoms."], "caution": "Some of these results are doubtful; see the notes after them.", "structure": {"cell": {"a": 9.427, "b": 11.339, "c": 6.445}, "sites": [["Ca", "4c", 0, 0.0827, 0.25], ["Ca", "8g", 0.1814, 0.7706, 0.25], ["Mg", "8e", 0.3429, 0, 0], ["Cu", "4c", 0, 0.3473, 0.25]], "relaxed_in": "r²SCAN", "starting_structure": "a calculated one from the Alexandria database"}, "values": {"mean_charges_e": null}, "ground_state": {"method": "r²SCAN", "program": "our DFT code", "energy_above_hull_meV_per_atom": 119, "magnetic_order": "ferromagnetic", "kind_of_order_is_decided_in_this_method": false}, "notes_on_the_results": {"notes": ["A run for this analysis departs from the ground state's: a moment differs by 0.21 μB. So one of the two isn't converged, or they are in different states. For that reason its figures, which follow, don't count as the crystal's values.", "Bader charges, in e, as each element's mean: Ca +1.08, Mg −0.03 and Cu −2.97.", "The density has maxima away from the nuclei, whose 0.22 electrons per formula unit belong to no atom.", "Where an element's atoms differ, their charges by site are: Ca1 +1.15 and Ca2 +1.05.", "The atoms' regions have mean volumes, in Å³, of: Ca 20.4, Mg 28.3 and Cu 51.0. They leave out 2% of the cell, where the density is under 0.001 electrons per bohr³ or belongs to no atom.", "The remaining notes are on the crystal's structure and ground state.", "The magnetic order is undecided, since a rougher run with opposed spins, which are slight within the atomic spheres, ended near or below parallel spins and wasn't followed up. DFT often gives a metal weak moments that the real one lacks, so this one's may not be real."]}, "run_times": {"this_property": ["Our DFT code, r²SCAN single point with Bader charges (12 atoms, 288 k-points, spin-polarised): 3.5 min on 16 vCPUs (Intel Xeon)."]}}